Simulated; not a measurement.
{"formula": "CdSe", "space_group": "Pmmn", "property": "band gap", "method": {"name": "HSE06, without phonons or spin–orbit coupling, but for the values that name the coupling", "program": "dft", "known_error": "In our tests on 150 semiconductors to which it gave 1 to 4 eV, HSE06 missed the measured gap by 0.3 eV on average, and was up to about 1 eV too narrow in ionic ones."}, "notes": ["In our tests on 16 gaps under 4 eV, HSE06 with the coupling was 0.2 eV narrower than measured on average, and it can be 1 eV narrower in an ionic crystal."], "caution": "The crystal's structure or ground state is in some doubt; see the notes after the results.", "values": {"band_gap_eV": 1.61, "gap_type": "direct", "valence_top_at": "Γ", "conduction_bottom_at": "Γ", "least_direct_gap_eV": 1.61, "band_gap_with_spin_orbit_eV": 1.54}, "measured": ["Measured on CdSe (α, P63mc): band gap 1.74 eV (298 K).", "Measured on CdSe (phase not stated): band gap 1.7 eV (bulk macrocrystals).", "Measured on CdSe (hexagonal, P63mc): band gap 1.74 eV.", "Measured on CdSe (phase not stated): band gap 1.74 eV (bulk, direct).", "Measured on CdSe (hexagonal, P63mc): band gap 1.75 eV (293 K)."], "structure": {"origin_choice": 2, "cell": {"a": 4.317, "b": 13.454, "c": 6.321}, "sites": [["Cd", "2a", 0.25, 0.25, 0.0788], ["Cd", "4e", 0.25, 0.6062, 0.4354], ["Se", "2b", 0.25, 0.75, 0.1585], ["Se", "4e", 0.25, 0.0912, 0.3241]], "relaxed_in": "r²SCAN+rVV10", "starting_structure": "a calculated one from the Alexandria database"}, "ground_state": {"method": "r²SCAN+rVV10", "program": "dft", "energy_above_hull_meV_per_atom": 94, "band_gap_eV": 1.12, "magnetic_order": "none"}, "notes_on_the_results": {"notes": ["The gap with spin–orbit coupling is HSE06's, less the 0.07 eV that the coupling takes from the gap in r²SCAN on this structure.", "The remaining notes are on the crystal's structure and ground state.", "The crystal lies 94 meV per atom above another structure of this formula, a measured one (COD 9016056) in space group P6_3mc."]}, "run_times": {"this_property": ["HSE06 single point (12 atoms, 64 k-points): 21 s on 32 vCPUs (AMD EPYC).", "r²SCAN single point, 2 runs (12 atoms): 10 s (24 k-points) and 20 s (96 k-points) on 4 vCPUs (AMD EPYC).", "r²SCAN single point with band energies (12 atoms, 24 k-points, bands at 57 k-points): 12 s on 16 vCPUs (AMD EPYC).", "r²SCAN single point with band energies (12 atoms, 24 k-points, bands at 4 k-points): 11 s on 4 vCPUs (AMD EPYC).", "r²SCAN+SOC single point with band energies (12 atoms, 24 k-points, with a search for the band edges over many further k-points): 23 s on 16 vCPUs (AMD EPYC).", "Together these used 23 vCPU-minutes.", "Of these, the runs added for a study of the band edges with spin–orbit coupling (methods run: r²SCAN, r²SCAN+SOC) used 12 vCPU-minutes.", "A calculation may also rest on runs that weren't added for it."]}}